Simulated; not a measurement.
{"formula": "C8H10BLiO10", "space_group": "P-1", "property": "Bader charges", "method": {"name": "r²SCAN+rVV10, with Bader's analysis of the density", "program": "our DFT code", "known_error": "In our tests on over 100 crystals, our DFT code's and VASP's mean charges of an element differed by 0.01 e in the median, and by about 0.3 e at most, in perchlorates, where our DFT code's match a calculation with all the electrons."}, "notes": ["Sites are numbered by element in the order of the structure's list, and are given only where an element's atoms differ by 0.05 e or more.", "A Bader charge is not an oxidation state: in a salt it's usually smaller, and in an alloy it also counts how the atoms share the space.", "Our own script averages the atoms' charges, and gives any maximum of the density on a bond between two like atoms of a non-metal or metalloid to those atoms.", "The remaining notes are on the crystal's structure and ground state.", "The gap in r²SCAN+rVV10 is typically 20 to 30% too narrow, by our tests."], "structure": {"cell": {"a": 8.617, "b": 8.596, "c": 9.04, "alpha": 112.15, "beta": 96.6, "gamma": 107.04}, "sites": [["Li", "2i", 0.0041, 0.0335, 0.3331], ["H", "2i", 0.069, 0.4019, 0.3297], ["H", "2i", 0.0846, 0.6426, 0.847], ["H", "2i", 0.1418, 0.6209, 0.6582], ["H", "2i", 0.1396, 0.3902, 0.9667], ["H", "2i", 0.1674, 0.3924, 0.7739], ["H", "2i", 0.22, 0.1765, 0.0373], ["H", "2i", 0.3198, 0.9247, 0.9579], ["H", "2i", 0.3447, 0.4688, 0.9409], ["H", "2i", 0.3435, 0.9361, 0.7681], ["H", "2i", 0.4198, 0.2428, 0.9948], ["B", "2i", 0.396, 0.7258, 0.3541], ["C", "2i", 0.0626, 0.6679, 0.7376], ["C", "2i", 0.1856, 0.8314, 0.4015], ["C", "2i", 0.2166, 0.3706, 0.8777], ["C", "2i", 0.2348, 0.8467, 0.2493], ["C", "2i", 0.2728, 0.9606, 0.8624], ["C", "2i", 0.2877, 0.1539, 0.9403], ["C", "2i", 0.3579, 0.2865, 0.5386], ["C", "2i", 0.4821, 0.4784, 0.6542], ["O", "2i", 0.0795, 0.8829, 0.4576], ["O", "2i", 0.0987, 0.8552, 0.7882], ["O", "2i", 0.1678, 0.9037, 0.1682], ["O", "2i", 0.2152, 0.192, 0.8134], ["O", "2i", 0.2188, 0.2493, 0.4607], ["O", "2i", 0.2744, 0.7554, 0.4556], ["O", "2i", 0.3581, 0.7856, 0.2256], ["O", "2i", 0.3797, 0.5365, 0.2817], ["O", "2i", 0.4315, 0.172, 0.5408], ["O", "2i", 0.4579, 0.6159, 0.6796]], "relaxed_in": "r²SCAN+rVV10", "starting_structure": "a measured one from the Crystallography Open Database"}, "values": {"mean_charges_e": {"Li": 0.92, "H": 0.04, "B": 2.42, "C": 1.11, "O": -1.26}, "charges_of_unlike_sites_e": {"H1": 0.07, "H2": 0.01, "H3": 0.05, "H4": 0.03, "H5": 0.05, "H6": 0.06, "H7": 0.05, "H8": 0.02, "H9": 0.05, "H10": 0.04, "C1": 0.46, "C2": 1.74, "C3": 0.48, "C4": 1.73, "C5": 0.49, "C6": 0.48, "C7": 1.73, "C8": 1.72, "O1": -1.26, "O2": -1.15, "O3": -1.21, "O4": -1.15, "O5": -1.23, "O6": -1.34, "O7": -1.35, "O8": -1.35, "O9": -1.35, "O10": -1.2}, "mean_basin_volumes_Å3": {"Li": 3.1, "H": 7.0, "B": 1.2, "C": 6.5, "O": 15.7}}, "ground_state": {"method": "r²SCAN+rVV10", "program": "our DFT code", "energy_above_hull_meV_per_atom": 208, "magnetic_order": "none"}, "notes_on_the_results": {"notes": ["The remaining notes are on the crystal's structure and ground state.", "Its volume ends 6% smaller than in the measured structure from which it began. The calculation leaves out thermal and zero-point expansion."]}, "run_times": {"this_property": ["Our DFT code, r²SCAN+rVV10 single point with Bader charges (60 atoms, 80 k-points): 88 s on 16 vCPUs (AMD EPYC)."]}}